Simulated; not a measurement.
{"formula": "MgMnTe2", "space_group": "P-4m2", "property": "infrared spectrum", "method": {"name": "r²SCAN+rVV10, from the harmonic vibrations at Γ and the Born charges, with those charges from Berry phases, and with the electronic permittivity in PBEsol+U (U = 3.9 eV on Mn)", "program": "dft", "known_error": "In our tests of r²SCAN on 200 measured infrared and Raman lines of 41 crystals, half of the frequencies were within 1.6% and nine in ten within 7%, soft ones worst, but no intensity was compared with a measurement; none of those tests was on a magnet."}, "notes": ["By symmetry, the optical modes are A1, seen in Raman spectra alone; and 2B2 + 3E, seen in both Raman and infrared spectra.", "Only a few kinds of bond are examined in naming a mode's motion, so it may also stretch others.", "The lines are at their harmonic, transverse frequencies. Stability away from Γ wasn't calculated. Intensities are areas, averaged over directions and for a mole of the formula as it's written. A relative one has the largest as 100, and is null where symmetry forbids the line. Brackets give the direction of the field that is absorbed. Only the main shares of the kinetic energy are given.", "The values leave out spin–orbit coupling.", "The remaining notes are on the crystal's structure and ground state.", "Without a U, the gap in r²SCAN+rVV10 of a compound with moments on an open d shell can be several times too narrow.", "With spin–orbit coupling a gap in r²SCAN+rVV10 is usually too narrow, so it needn't be nearer the real one than the gap without.", "r²SCAN+rVV10 can choose the wrong magnetic order, or give one to a crystal that really has none."], "caution": "Some of these results are doubtful; see the notes after them.", "structure": {"cell": {"a": 4.495, "c": 6.363}, "sites": [["Mg", "1a", 0, 0, 0], ["Mn", "1c", 0.5, 0.5, 0.5], ["Te", "2g", 0, 0.5, 0.2576]], "relaxed_in": "r²SCAN+rVV10", "starting_structure": "a calculated one from the Materials Project"}, "values": {"infrared_active_lines": 5, "strongest_line_cm-1": 239, "its_intensity_km_per_mol": 343, "total_intensity_km_per_mol": 802, "highest_polar_longitudinal_frequency_cm-1": 292, "lines": [{"frequency_cm-1": 51, "symmetry": "E (⊥ c)", "relative_intensity": 0, "raman_active": true, "kinetic_energy": "Te 75%, Mn 16%"}, {"frequency_cm-1": 124, "symmetry": "A1", "relative_intensity": null, "raman_active": true, "kinetic_energy": "Te 100%"}, {"frequency_cm-1": 188, "symmetry": "E (⊥ c)", "relative_intensity": 49, "raman_active": true, "kinetic_energy": "Mn 68%, Te 32%", "motion": "stretches Mn–Te"}, {"frequency_cm-1": 189, "symmetry": "B2 (∥ c)", "relative_intensity": 28, "raman_active": true, "kinetic_energy": "Mn 81%, Te 19%", "motion": "stretches Mn–Te"}, {"frequency_cm-1": 239, "symmetry": "E (⊥ c)", "relative_intensity": 100, "raman_active": true, "kinetic_energy": "Mg 83%, Te 17%", "motion": "stretches Mg–Te"}, {"frequency_cm-1": 266, "symmetry": "B2 (∥ c)", "relative_intensity": 56, "raman_active": true, "kinetic_energy": "Mg 92%", "motion": "stretches Mg–Te"}]}, "ground_state": {"method": "r²SCAN+rVV10", "program": "dft", "energy_above_hull_meV_per_atom": 19, "magnetic_order": "antiferromagnetic"}, "notes_on_the_results": {"notes": ["Those differ slightly, which adds to the error of any difference between the runs, and can by itself fail a check.", "HSE06 gave no electronic permittivity. The response to a field didn't converge with the k-points of our usual mesh, and no finer one was run. So PBEsol stood in for HSE06, with a U of 3.9 eV on Mn. In our tests PBEsol+U's value was 8 to 34% above HSE06's in seven magnets, and 81% in one with a narrow gap, so it doesn't compare well with another crystal's in HSE06.", "The Born charges, as means over directions and each element's atoms, are 1.97 for Mg, 1.78 for Mn and −1.87 for Te."]}, "run_times": {"this_property": ["r²SCAN+rVV10 finite-difference Γ-point phonons with their ground state (8 atoms, 75 k-points, spin-polarised): 97 s on 16 vCPUs (Intel Xeon).", "r²SCAN+rVV10 single point with Berry-phase polarisation, 2 runs (8 atoms, 5×5×5 k-mesh, spin-polarised): 20 to 40 s each on 4 vCPUs (Intel Xeon).", "r²SCAN+rVV10 single point with Berry-phase polarisation, 6 runs (8 atoms, 5×5×5 k-mesh, spin-polarised): 8 to 20 s each on 16 vCPUs, summing to 98 s.", "HSE06 single point (8 atoms, 16 k-points, spin-polarised): 9 s on 16 vCPUs (AMD EPYC).", "HSE06 DFPT permittivity and Born charges with their ground state (8 atoms, 16 k-points, spin-polarised): 6.2 min on 32 vCPUs (Intel Xeon).", "PBEsol+U single point (8 atoms, 32 k-points, spin-polarised): 5 s on 4 vCPUs (AMD EPYC 9R45).", "PBEsol+U single point (8 atoms, 147 k-points, spin-polarised): 13 s on 4 vCPUs (Intel Xeon).", "PBEsol+U single point with band energies, 2 runs (8 atoms, 147 k-points, spin-polarised): 13 s (bands at 3 k-points) and 33 s (bands at 39 k-points) on 4 vCPUs (Intel Xeon).", "PBEsol+U DFPT permittivity and Born charges with their ground state (8 atoms, 16 k-points, spin-polarised): 48 s on 4 vCPUs (AMD EPYC).", "PBEsol+U DFPT permittivity and Born charges with their ground state (8 atoms, 75 k-points, further k-points of its own for the field's response, spin-polarised): 20 s on 16 vCPUs (AMD EPYC).", "Together these used 4.5 vCPU-hours."]}}